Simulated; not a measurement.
{"film": "amorphous In–Mg oxide (In:Mg = 5:1)", "atoms_in_a_cell": {"In": 50, "Mg": 10, "O": 85}, "method": "Plane-wave PAW calculations in our DFT code, on periodic amorphous cells of 52 to 72 metal atoms, which a learned potential quenched and r²SCAN relaxed. The other methods are single points there, and the nuclei are at rest. DD-PBE0 has 1/ε∞ of exact exchange, and HISS is a double range-separated hybrid. DD-RSH-CAM has Thomas and Fermi's range here, counting any filled outer d shells, which isn't fitted to ε(q) as the published method's is. In the gaps that share is 0.254 and that range 1.26 Å⁻¹, while for ε∞ DD-PBE0's share is 1.11 over r²SCAN's ε∞ of the cell. The structures are from the one k-point (¼, ¼, ¼), and the levels and masses from a 2×2×2 mesh that includes Γ. Permittivities are by perturbation theory, with the field on a shifted 2×2×2 mesh in r²SCAN, and at that one k-point in DD-PBE0, which lowered a hybrid's ε∞ by 1% in a cell of InGaZnO₄. The middle of the smooth cutoff is at 540 eV, or 510 in the hybrids and 570 in TASK, and the ageing's trials were at 330.", "film's_making": "The film is modelled by 6 cubic and periodic cells of 145 atoms, with no surface and no hydrogen of their own. They're fully oxidised (In at +3, Mg at +2), so no cation dopes them, and they have no carriers. A learned potential cooled each from a melt, at 30 K/ps from 1,900 to 700 K, at no pressure. Its cations began mixed at random, and cells so small can't show whether they would separate. 2 more of this film's cells were dropped for beginning to crystallise. r²SCAN relaxed the cells to zero pressure, though a cube keeps a shear stress, mostly of 1 to 2 GPa, and aged them: it put a vacancy (neutral, and +2) or a proton at each O, or a hydride beside each metal atom, relaxed, undid that and relaxed again, and kept forms that were over 0.04 eV lower with no O–O or metal–metal bond. A wider search can still find lower ones. A sputtered or ALD film isn't made so, and its structure may differ.", "definitions": "The gap is from the highest filled level to the lowest empty one. The former is a localised tail state, so it isn't a Tauc gap. An edge's zero is the electrostatic potential within 0.5 Å of the O nuclei, less the free atom's, as a mean. It depends on the PAW datasets, so only changes between films in one method mean anything. Those aren't band offsets, since the zero moves with O's neighbours, as a core level does. The mass is the mean of three at the conduction band's minimum, with no carriers. The ions' part is harmonic and at fixed strain, and one soft mode can raise it greatly, so a film's is its cells' median. A metal atom is bonded to each O within 2.65 Å for In and 2.65 Å for Mg. The number of atoms that a state is spread over is the inverse of the sum of their shares' squares. Bragg strength is the mean of the three largest |⟨exp(ik·r)⟩|², and crystal-like atoms are counted by Steinhardt's q₆, each for the more ordered of the cations and the anions. A cell that passed 0.35 or 25% was dropped.", "known_errors": "The following tests are of the same methods in amorphous In–Ga–Zn oxides, and not in this film. In one cell of InGaZnO₄, Γ alone gave gaps within 0.05 eV (1.1%) of this mesh's in r²SCAN, TASK, HSE06, PBE0, DD-RSH-CAM and G₀W₀, and finer meshes raised r²SCAN's ε∞ by 0.4%. G₀W₀'s gap there, at Γ, was 21% wider from HSE06 than from r²SCAN. Before any ageing, eight cells of InGaZnO₄ that were three times as large had mean gaps at Γ 11 ± 4% narrower in r²SCAN and 7 ± 2% in HSE06 than eight of 168 atoms (with standard errors). So the gap isn't converged in size, probably since a larger cell holds a deeper tail state. In r²SCAN those cells were 1.3 ± 0.8% denser, and their mean bonds 0.1 to 0.2% longer. For ten cells drawn at random across the films, r²SCAN in VASP (at 600 eV, with its own PAW datasets) gave gaps at Γ 1.2 to 2.7% narrower than our DFT code's, and pressures of 0.8 to 1.1 GPa, which our DFT code's stiffnesses turn into 0.8 to 1.2% more volume. With harder datasets, at 750 eV and Γ alone, one of them had −0.6 GPa.", "lab_check": "Measured amorphous oxides with Sn, Si or Mg were compared with the nearest of our films, or with a mean of two. Films with W, Al, Hf or any other added cation weren't checked, nor were any masses, edges or permittivities. Four densities, of In–Si and In–Sn oxides, were 7.2% off in r²SCAN (root mean square), and their changes by 60% of the measured ones, which misses our bars of 5 and 50%. In–Si's three were 5 to 9% too high and In–Sn's 4% too low, but they were measured in different ways. With no bar set, ours were 16 and 21% denser than an ALD Sn–Zn oxide and SnO₂ from solution. The peaks of nine In–O, Sn–O and Zn–O bond lengths were 0.8% off (root mean square), within our bar of 2%. Against six measured gaps of oxides with Sn or Mg, HSE06's were 17 to 45% too narrow (31% on average), which misses our bar of 15%, r²SCAN's 63% and TASK's 36%, while DD-RSH-CAM's were on average 18% too wide. HISS's and DD-PBE0's were 12 and 15% off, either way (root mean squares). No method gave the changes from film to film better than guessing none, though the papers' ways of reading a gap differ by about as much as their films do. A measured gap is an extrapolated onset, which leaves out the tail states that set these.", "cell": 4, "structure_in_r²SCAN": {"cube's_side_Å": 12.3427, "positions_Å": ["In 2.156 6.011 4.989", "In 9.832 2.510 8.766", "In 5.256 0.071 0.268", "In 8.102 6.718 5.289", "In 8.217 0.729 6.694", "In 7.126 5.598 1.328", "In 3.435 11.791 9.978", "In 11.368 9.375 2.048", "In 6.113 11.470 3.749", "In 6.925 3.798 7.095", "In 9.425 3.619 5.028", "In 9.585 0.646 3.179", "In 5.277 0.266 6.778", "In 9.851 9.148 7.696", "In 2.901 10.095 3.525", "In 4.902 6.266 6.856", "In 11.063 6.397 3.355", "In 6.724 9.611 6.806", "In 12.312 7.322 12.110", "In 5.169 3.186 0.193", "In 1.800 6.463 8.711", "In 3.507 3.186 6.129", "In 6.426 1.789 9.871", "In 10.514 6.463 9.881", "In 11.459 6.413 6.669", "In 0.428 3.319 7.192", "In 2.553 2.977 9.982", "In 8.304 11.042 0.951", "In 6.574 2.559 3.744", "In 3.667 5.926 11.923", "In 0.282 2.916 3.833", "In 0.571 9.025 5.360", "In 9.560 10.189 4.499", "In 5.035 7.774 3.971", "In 7.934 4.703 10.759", "In 3.709 9.606 7.083", "In 4.246 4.889 2.882", "In 6.900 10.609 9.710", "In 0.453 12.144 3.138", "In 8.288 8.360 11.591", "In 3.557 1.530 2.937", "In 10.264 4.377 1.126", "In 11.326 12.147 6.572", "In 2.167 7.391 2.104", "In 5.113 8.927 0.817", "In 4.671 8.281 9.864", "In 11.762 3.597 10.882", "In 1.759 10.597 0.101", "In 0.679 9.343 8.980", "In 2.065 0.030 6.484", "Mg 5.029 4.673 9.463", "Mg 10.826 10.078 11.141", "Mg 9.636 12.176 9.950", "Mg 1.903 1.559 0.316", "Mg 11.256 0.724 0.512", "Mg 8.505 7.925 2.336", "Mg 0.415 0.142 9.815", "Mg 7.436 7.044 8.640", "Mg 8.620 1.999 12.247", "Mg 1.572 4.368 1.308", "O 2.740 9.331 1.504", "O 2.107 1.001 10.565", "O 10.783 11.182 2.931", "O 0.337 7.354 9.972", "O 2.778 8.499 8.707", "O 6.909 3.887 9.234", "O 5.601 0.828 2.652", "O 1.514 10.729 10.279", "O 5.284 9.718 8.496", "O 9.235 5.992 2.096", "O 8.733 2.523 3.368", "O 0.804 12.324 0.931", "O 3.050 5.182 9.952", "O 2.583 12.106 3.303", "O 2.272 10.305 5.766", "O 7.335 4.119 5.050", "O 3.834 1.535 0.746", "O 6.085 4.015 2.144", "O 8.600 1.570 10.227", "O 1.637 3.861 5.379", "O 5.157 8.237 6.130", "O 7.242 11.492 7.700", "O 6.609 1.715 12.117", "O 1.290 3.310 11.767", "O 4.608 2.894 10.387", "O 10.083 8.348 3.542", "O 9.341 9.275 1.049", "O 5.457 6.595 8.945", "O 0.365 8.146 7.261", "O 3.905 7.939 11.706", "O 1.755 2.552 2.341", "O 8.468 8.887 5.856", "O 11.227 12.150 11.053", "O 4.410 3.102 4.086", "O 8.332 4.023 0.305", "O 9.948 7.050 7.922", "O 10.669 2.594 0.010", "O 11.939 2.427 9.082", "O 11.736 4.496 2.616", "O 0.454 0.585 5.208", "O 11.383 3.150 5.586", "O 0.154 6.876 4.905", "O 12.286 9.508 0.110", "O 0.580 11.934 7.894", "O 0.106 5.211 8.031", "O 3.649 1.145 5.745", "O 7.918 8.962 8.543", "O 8.320 6.639 10.312", "O 2.275 2.688 7.899", "O 6.345 9.046 11.028", "O 11.502 1.448 2.742", "O 3.570 4.331 0.904", "O 9.257 0.498 1.031", "O 11.014 10.050 9.136", "O 5.868 5.117 11.741", "O 4.438 5.865 4.765", "O 2.156 5.430 2.988", "O 6.742 0.880 5.149", "O 8.856 2.836 6.960", "O 7.147 6.059 6.972", "O 7.112 7.628 0.896", "O 8.096 11.120 3.218", "O 11.267 5.454 11.823", "O 5.348 10.827 5.659", "O 2.789 6.175 6.942", "O 3.598 11.731 7.896", "O 0.673 9.955 3.477", "O 7.091 7.296 3.640", "O 3.759 11.047 11.922", "O 5.590 12.218 10.279", "O 9.951 5.726 5.175", "O 6.404 1.728 7.745", "O 4.862 4.190 7.351", "O 11.048 10.044 6.060", "O 9.914 4.352 9.789", "O 12.257 7.452 1.946", "O 9.625 12.326 5.273", "O 1.710 6.262 0.342", "O 2.681 8.035 4.164", "O 8.673 10.728 10.995", "O 9.920 0.447 8.046", "O 6.273 10.764 0.966", "O 4.992 9.717 3.106", "O 10.366 8.095 11.198", "O 4.470 6.977 2.000"], "greatest_shear_stress_from_being_held_cubic_GPa": 1.2}, "network_in_r²SCAN": {"percent_of_atoms_by_their_number_of_bonds": {"In": {"4": 2, "5": 44, "6": 52, "7": 2}, "Mg": {"4": 10, "5": 70, "6": 20}, "O": {"3": 18, "4": 79, "5": 4}}, "bonds'_quartiles_Å": {"In–O": [2.118, 2.165, 2.231], "Mg–O": [2.024, 2.049, 2.118]}, "percent_of_linked_polyhedra_that_share": {"a corner": 71, "an edge": 28, "a face": 2}, "radius_of_a_cell's_widest_void_to_the_nuclei_Å": 2.3, "Bragg_strength": 0.22, "percent_of_crystal-like_atoms": 9, "mean_Bader_charges_e": {"In": 1.92, "Mg": 1.75, "O": -1.33}}, "edge_states_in_HSE06": {"highest_filled": {"atoms_that_it_is_spread_over": 13, "percent_on": {"In": 7, "Mg": 0, "O": 93}}, "lowest_empty": {"atoms_that_it_is_spread_over": 131, "percent_on": {"In": 43, "Mg": 4, "O": 53}}}, "warnings_on_these_values": ["permittivities: soft_polar_mode", "DD-PBE0's ε∞: coarse_field_mesh"], "values": {"gap, in eV": {"r²SCAN": 1.35, "TASK": 2.25, "HSE06": 2.25, "HISS": 3.13, "DD-PBE0": 2.98, "DD-RSH-CAM": 3.64}, "valence edge against a reference at the O atoms, in eV": {"r²SCAN": -10.67, "TASK": -11.23, "HSE06": -11.34, "HISS": -12.36, "DD-PBE0": -11.78, "DD-RSH-CAM": -12.49}, "conduction edge against a reference at the O atoms, in eV": {"r²SCAN": -9.32, "TASK": -8.97, "HSE06": -9.09, "HISS": -9.22, "DD-PBE0": -8.8, "DD-RSH-CAM": -8.84}, "electron's effective mass, in m₀": {"r²SCAN": 0.211, "TASK": 0.264, "HSE06": 0.231}, "optical permittivity ε∞": {"r²SCAN": 4.35, "DD-PBE0": 3.94}, "ions' part of the static permittivity": {"r²SCAN": 11.7}, "density, in g/cm³": {"r²SCAN": 6.49}, "mean In–O bond, in Å": {"r²SCAN": 2.182}, "mean Mg–O bond, in Å": {"r²SCAN": 2.102}, "mean number of bonds of In": {"r²SCAN": 5.54}, "mean number of bonds of Mg": {"r²SCAN": 5.1}, "mean number of bonds of O": {"r²SCAN": 3.86}}, "ageing_in_r²SCAN": {"trials": 556, "distinct_lower_forms_found,_summed_over_their_rounds": 2, "lower_forms_taken": 1, "each_cell's_fall_in_energy_eV": [0.21], "like_trials_afterwards_at_random_sites": 24, "falls_of_over_0.04_eV_in_those": []}, "note_on_the_runs": "A run of the ageing, or of its test, holds up to about 50 relaxations, of which only the longest gives the steps and atoms below. A figure in a warning there is one run's.", "run_times": ["anneals by molecular dynamics, and relaxations with a learned potential, and not DFT, 3 runs (145 atoms): 120 to 794 s each on one shared H100.", "r²SCAN relaxation of the atoms and the volume, in our DFT code, 2 runs (145 atoms): 34 to 61 s each on 16 vCPUs (AMD EPYC, Intel Xeon).", "rough r²SCAN relaxations that age the cell, in our DFT code, 186 runs (144 to 146 atoms): 93 to 1,156 s each on 8 vCPUs (AMD EPYC, Intel Xeon).", "r²SCAN relaxations of the ageing's lower forms, in our DFT code (145 atoms): 42 s on 16 vCPUs (AMD EPYC).", "permittivities by perturbation theory, in r²SCAN and then DD-PBE0, in our DFT code (145 atoms): 66 s on one H100.", "single points in r²SCAN, TASK, HSE06, HISS, DD-PBE0, DD-RSH-CAM, with the search for lower states, in our DFT code (145 atoms): 146 s on one H100.", "effective masses by perturbation theory, in r²SCAN, TASK and HSE06, in our DFT code (145 atoms): 19 s on one H100.", "r²SCAN relaxations that test the cell's ageing, in our DFT code (144 atoms): 2,825 s on 16 vCPUs (Intel Xeon)."]}